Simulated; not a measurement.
{"formula": "Ca2Co2O5", "space_group": "Pbcm", "property": "magnetic ground state among collinear orders", "method": {"name": "r²SCAN+U (U = 2.3 eV on Co)", "program": "dft", "known_error": "On oxides and halides with a U in our tests, it told rightly whether a magnet has a net moment or is an antiferromagnet in 158 of 184, missed measured ordered moments by 0.3 μB on average, and gave an order to 10 of 11 that really have none. Its competing phases and elements may have used any of our builds. Put on one zero, their energies agreed within 0.13 meV per atom in nine of ten, but about one magnetic run in fifty ended in another state."}, "notes": ["The moments are spins alone, and a site's is that within a sphere whose radius is about 0.4 of its atom's shortest bond.", "A label such as Co1 counts that element's sites, in the structure's order."], "caution": "Some of these results are doubtful; see the notes after them.", "structure": {"cell": {"a": 5.236, "b": 10.939, "c": 14.938}, "sites": [["Ca", "8e", 0.0074, 0.2394, 0.108], ["Ca", "8e", 0.4901, 0.0103, 0.1081], ["Co", "4a", 0, 0, 0], ["Co", "4c", 0.5002, 0.25, 0], ["Co", "4d", 0.0447, 0.4704, 0.25], ["Co", "4d", 0.454, 0.7798, 0.25], ["O", "4d", 0.0848, 0.8053, 0.25], ["O", "4d", 0.4135, 0.4445, 0.25], ["O", "8e", 0.0203, 0.0303, 0.1398], ["O", "8e", 0.2475, 0.626, 0.5109], ["O", "8e", 0.2523, 0.1239, 0.5155], ["O", "8e", 0.4873, 0.2195, 0.1396]], "relaxed_in": "r²SCAN+U (U = 2.3 eV on Co)", "starting_structure": "a measured one from the Crystallography Open Database"}, "values": {"magnetic_order": "ferrimagnetic", "kind_of_order_is_decided_in_this_method": true, "net_moment_μB_per_formula_unit": 2.0, "magnetisation_T": 0.22, "site_moments_μB": {"Co1": -1.92, "Co2": -1.92, "Co3": 2.77, "Co4": 2.77, "O1": 0.29, "O2": 0.29, "O3": 0.24, "O4": 0.06, "O5": 0.07, "O6": 0.24}, "spin_polarisation_at_fermi_level_percent": -81, "whole_band_gap_of_the_insulating_spin_eV": 2.45, "list_of_orders": [{"order": "the ground state's order (spins opposed in none of the Co3–Co4 pairs at 3.35 Å, all of the Co1–Co3 pairs at 3.74 Å, all of the Co2–Co4 pairs at 3.74 Å, none of the Co1–Co2 pairs at 3.80 Å and none of the Co4–Co4 pairs at 5.51 Å)", "energy_meV_per_magnetic_atom": -37}, {"order": "spins opposed in half of the Co3–Co4 pairs at 3.35 Å, all of the Co1–Co3 pairs at 3.74 Å, half of the Co2–Co4 pairs at 3.74 Å, none of the Co1–Co2 pairs at 3.80 Å and none of the Co4–Co4 pairs at 5.51 Å", "energy_meV_per_magnetic_atom": -33}, {"order": "spins opposed in half of the Co3–Co4 pairs at 3.35 Å, all of the Co1–Co3 pairs at 3.74 Å, half of the Co2–Co4 pairs at 3.74 Å, none of the Co1–Co2 pairs at 3.80 Å and all of the Co4–Co4 pairs at 5.51 Å", "energy_meV_per_magnetic_atom": -32}, {"order": "parallel spins", "energy_meV_per_magnetic_atom": 0}, {"order": "spins opposed in all of the Co3–Co4 pairs at 3.35 Å, all of the Co1–Co3 pairs at 3.74 Å, all of the Co2–Co4 pairs at 3.74 Å, all of the Co1–Co2 pairs at 3.80 Å and none of the Co4–Co4 pairs at 5.51 Å", "energy_meV_per_magnetic_atom": 44}]}, "measured": ["The measured magnetic order is antiferromagnetic, with a weak ferromagnetic component below 140 K, down to 1.8 K, by magnetic susceptibility, on a single crystal (Zhang et al., arXiv:1411.5615, 2014).", "A real order can be non-collinear, or repeat over a longer distance than any of the few arrangements that are calculated."], "ground_state": {"method": "r²SCAN+U", "program": "dft", "energy_above_hull_meV_per_atom": 70}, "notes_on_the_results": {"notes": ["By their coarse meshes of k-points, the list's energies can be several meV off.", "The polarisation is averaged over about 0.1 eV, and is negative since it favours the minority spin.", "Spins are parallel out to 3.35 Å, and opposed in all of the Co1–Co3 pairs at 3.76 Å and in all of the Co2–Co4 pairs at 3.76 Å. The pairs that O bridges at over 140° are Co–O–Co at 3.76 Å (146 to 147°), all opposed; and Co–O–Co at 3.79 Å (166 to 170°), all parallel.", "This is the lowest state found from 71 collinear starts. The list's distances and energies, per Co, are from rougher runs with fewer k-points, on the structure relaxed from parallel spins. With the two compared states relaxed and with the full k-points, this state lies 37 meV per Co below parallel spins. The list leaves out further states, from −28 up.", "The electrons with a U may settle in several states, and this is the lowest that a search found in this cell.", "It is a half-metal, with its gap in the majority spin. The polarisation's average reaches an edge of that gap, so the polarisation isn't a half-metal's 100% in the other spin, and the crystal may only be near one.", "The crystal comes out as a metal with its U, which suits insulators: a U favours moments, and an order of charges or orbitals that would open a gap can be missed."]}}